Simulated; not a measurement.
{"formula": "Nb14MoSn", "space_group": "P4/mmm", "property": "Bader charges", "method": {"name": "r²SCAN, with Bader's analysis of the density", "program": "our DFT code", "known_error": "In our tests on over 100 crystals, our DFT code's and VASP's mean charges of an element differed by 0.01 e in the median, and by about 0.3 e at most, in perchlorates, where our DFT code's match a calculation with all the electrons."}, "notes": ["Sites are numbered by element in the order of the structure's list, and are given only where an element's atoms differ by 0.05 e or more.", "A Bader charge is not an oxidation state: in a salt it's usually smaller, and in an alloy it also counts how the atoms share the space.", "Our own script averages the atoms' charges, and gives any maximum of the density on a bond between two like atoms of a non-metal or metalloid to those atoms.", "Electrons between the atoms, as in an electride, count as an atom's unless the density has a maximum there.", "The values leave out spin–orbit coupling."], "structure": {"cell": {"a": 6.618, "c": 6.606}, "sites": [["Nb", "1a", 0, 0, 0], ["Nb", "1c", 0.5, 0.5, 0], ["Nb", "2e", 0, 0.5, 0.5], ["Nb", "2f", 0, 0.5, 0], ["Nb", "8r", 0.2423, 0.2423, 0.2488], ["Mo", "1b", 0, 0, 0.5], ["Sn", "1d", 0.5, 0.5, 0.5]], "relaxed_in": "r²SCAN", "starting_structure": "a calculated one from the Alexandria database"}, "values": {"mean_charges_e": {"Nb": 0.11, "Mo": -0.64, "Sn": -0.96}, "charges_of_unlike_sites_e": {"Nb1": -0.1, "Nb2": 0.05, "Nb3": 0.09, "Nb4": 0.11, "Nb5": 0.16}, "mean_basin_volumes_Å3": {"Nb": 17.7, "Mo": 19.2, "Sn": 23.0}}, "ground_state": {"method": "r²SCAN", "program": "our DFT code", "energy_above_hull_meV_per_atom": 34, "magnetic_order": "none"}, "run_times": {"this_property": ["Our DFT code, r²SCAN single point with Bader charges (16 atoms, 686 k-points): 17 s on 16 vCPUs (AMD EPYC)."]}}